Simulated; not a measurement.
{"formula": "C8H8O6Zn", "space_group": "C2/c", "property": "orbital make-up of the electronic states", "method": {"name": "r²SCAN+rVV10, with Löwdin's projections of the states", "program": "our DFT code", "known_error": "In our tests on 61 crystals, our DFT code and VASP agreed within 0.05 eV on a centre and 1 point on a share nine times in ten, but another choice of orbitals often changes a share by 10 to 60% of itself, and typically moves a centre by 0.1 eV, or by 0.3 for an early metal's d and 0.7 for a metal's p."}, "notes": ["Our DFT code projects the states on free atoms' orbitals, made orthogonal by Löwdin's method, and our own script averages over energy, so counts and shares are approximate.", "A shell's centre is the mean energy of the middle 80% of its filled states, over all its element's atoms, and its marks are the means around their 10% and 90% points. Its count includes its share of the bonds, so a formally empty shell has one too.", "What a shell has below the lowest energy that is counted, as in the 2s bands of N, O and F, is left out, so its count can be short.", "In our tests against measurement (in arXiv:1505.05245 and arXiv:2007.11150), r²SCAN put the d states of Zn and Cd 1.6 to 3.2 eV too high.", "Energies are from the valence-band top, and states are counted down to −12 eV, or −17 for Zn 3d. A shell may have gaps between its marks, so its centre is a mean and needn't be a level. Weight in a distant band can pull a mark far out, and the centre too.", "The shares of the highest filled and the lowest empty state are means over any states that are degenerate with them. Those within 0.3 eV can differ, since a flatter band nearby can outweigh that state.", "The rest of the states lies in shells that aren't named, such as most elements' outer s, or in no orbital, as between the atoms. Most metals' empty p shells aren't projected on, so their neighbours' counts and shares take in part of that weight.", "The remaining notes are on the crystal's structure and ground state.", "The gap in r²SCAN+rVV10 is typically 20 to 30% too narrow, by our tests."], "values": {"filled_shells": {"Zn 3d": {"electrons_per_atom": 10.0, "centre_eV": -3.99, "lower_mark_eV": -5.6, "upper_mark_eV": -2.0}, "H 1s": {"electrons_per_atom": 0.5, "centre_eV": -5.8, "lower_mark_eV": -8.7, "upper_mark_eV": -2.2}, "C 2p": {"electrons_per_atom": 2.6, "centre_eV": -4.18, "lower_mark_eV": -9.0, "upper_mark_eV": -0.3}, "O 2p": {"electrons_per_atom": 4.9, "centre_eV": -3.31, "lower_mark_eV": -7.4, "upper_mark_eV": -0.5}}, "shares_within_0.3_eV_of_the_valence_band_top_percent": {"C 2p": 61, "O 2p": 35, "Zn 3d": 3, "the rest": 1}, "shares_within_0.3_eV_of_the_conduction_band_bottom_percent": {"C 2p": 74, "O 2p": 21, "H 1s": 1, "the rest": 4}, "shares_of_the_highest_filled_state_percent": {"C 2p": 70, "O 2p": 28, "Zn 3d": 2, "the rest": 1}, "shares_of_the_lowest_empty_state_percent": {"C 2p": 76, "O 2p": 20, "H 1s": 1, "the rest": 4}}, "structure": {"cell": {"a": 14.663, "b": 4.924, "c": 12.029, "beta": 103.43}, "sites": [["Zn", "4e", 0, 0.0371, 0.25], ["H", "8f", 0.0578, 0.2427, 0.5846], ["H", "8f", 0.0807, 0.4061, 0.7047], ["H", "8f", 0.1103, 0.3222, 0.0785], ["H", "8f", 0.2323, -0.0036, 0.1718], ["C", "8f", 0.1105, 0.3597, 0.3955], ["C", "8f", 0.1726, 0.2951, 0.0462], ["C", "8f", 0.1822, 0.4376, 0.9492], ["C", "8f", 0.2403, 0.1093, 0.0973], ["O", "8f", 0.0575, 0.2349, 0.6672], ["O", "8f", 0.0562, 0.2512, 0.4485], ["O", "8f", 0.1059, 0.2991, 0.2903]], "relaxed_in": "r²SCAN+rVV10", "starting_structure": "a measured one from the Crystallography Open Database"}, "ground_state": {"method": "r²SCAN+rVV10", "program": "our DFT code", "energy_above_hull_meV_per_atom": 126, "magnetic_order": "none"}, "run_times": {"this_property": ["Our DFT code, r²SCAN+rVV10 single point with density of states (46 atoms, 108 k-points, 720-point k-mesh for the density of states): 84 s on 16 vCPUs (AMD EPYC)."]}}